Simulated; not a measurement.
{"material": "amorphous SiO₂/largely crystalline HfO₂ with an oxide layer of 75% Ge and 25% Ti", "family": "dipole layers between amorphous silica and largely crystalline hafnia", "design": {"dopant": "Ge", "codopant": "Ti", "share": 25}, "added_cations_1e14_per_cm2": {"Ge": 5.44, "Ti": 1.81}, "method": "Learned potentials made this structure. NEP89 quenched the two films, and PET-MAD relaxed them, and then, with every mass set to 25 u, melted the middle of the stack at 5000 K, held it at 3200 K for 4.5 ps, cooled it to 1400 K in 9 ps and then to 100 K, and relaxed it. r²SCAN at 500 eV (PAW, Γ point, dipole correction) then relaxed it for up to 12 steps, towards 0.12 eV/Å. Atoms tagged 0 stayed where the potentials put them, and those tagged 2 moved as one body. The undoped stacks' and crystalline oxides' values were calculated beforehand in the DFT code, with the same PAW files. A threshold shift is the vacuum step of a blank, which is the same stack with a layer of HfO₂, less this stack's.", "check_against_measurements": "This method missed its check: for six elements, differences between mean shifts were 0.32 V off, where 0.25 was allowed and predicting no change gives 0.44. That supports a large change's direction, and not its size. The other quantities are unchecked. No measured shift was compared for Ge. Measured with Ti alone, in other stacks: about +0.25 V for 1 nm of its oxide (Maeng et al., Applied Physics Letters 96, 082905, 2010).", "limits": "There is no silicon channel, gate metal or fixed charge, and the layer was put at the interface by hand. The potentials have no explicit long-range electrostatics. PET-MAD's energies favour large dipoles more than r²SCAN's do, so it probably exaggerates differences between layers. The slab's free faces can set its gap. The melt's height is fixed by an assumed volume for each oxide, which the added thickness mostly repeats.", "note": "This is one small glass. Its step scatters from glass to glass by 0.6 to 1.2 V, depending on the layer, so only the mean of many is a prediction. A state's shares are as the DFT code divides it among the atoms, and another division would give other shares.", "zero_of_the_shifts": "The blank only adds HfO₂ to HfO₂, which should shift nothing, yet its vacuum step lies 0.26 ± 0.05 V from that of the stack with no layer, for an unknown cause. So the zero of these shifts is unsure by about that much, and those from the blank were mostly more negative than the measured ones. This layer's mean shift is negative from the blank and positive from the stack with no layer, so the calculation doesn't show which way it moves a threshold.", "threshold_shift_of_all_cells_V": {"mean": -0.03, "standard_error": 0.064, "cells": 124, "mean_from_the_stack_with_no_layer": 0.237}, "r2SCAN": {"vacuum_step_hafnia_less_silica_eV": 0.089, "slab_gap_eV": 2.037, "highest_filled_state_shares": {"O": 0.95, "Si": 0.0, "Hf": 0.05, "Ge": 0.0, "Ti": 0.0}, "lowest_empty_state_shares": {"O": 0.23, "Si": 0.02, "Hf": 0.0, "Ge": 0.01, "Ti": 0.74}, "threshold_shift_V": -1.384, "largest_force_left_eV_per_angstrom": 0.077, "dopants": {"Ge": {"effective_coordination_number": 3.93, "oxygen_bond_angstrom": 1.762, "share_of_its_oxygens_on_Si": 0.05, "share_of_its_oxygens_on_Hf": 0.82}, "Ti": {"effective_coordination_number": 4.13, "oxygen_bond_angstrom": 1.844, "share_of_its_oxygens_on_Si": 0.33, "share_of_its_oxygens_on_Hf": 0.44}}, "Si_O_Si_bridges": 43, "oxygens_on_one_Si": 10, "O_O_bonds": 0}, "structure_from_the_learned_potentials": {"cell_angstrom": [10.5, 10.5, 29.0], "elements": "O O Si O O O O Si O O O Si O O O Si O Si Si O O O O O O O Si O Si Si O O O Si O O Si O Si O Si O O O O Si O O Si O Si O O O O Si O O Si O O Si Si O O Si Si O Si Si O O O O Hf O O O O O O O O O Hf Hf O Hf Hf O O Hf O Hf O O O Hf O Hf Hf O O O O O O Hf Hf O O O Hf Hf O O Hf O Hf O O Hf O O O Hf O O O O Hf Hf O Hf O O O Hf O O O O Hf Hf O O Ge O Ge Ti Ti O Ge O O O O O O O Ge Ge O O O Ge O O", "tags": "100010011000011001001011001001101010111110011001111100111000010011110011221211122212221211122112112121212221221112121211222212211112221121112121111111111111111111111111", "positions_angstrom": [[6.331, 8.991, 9.909], [10.329, 9.98, 5.45], [3.38, 1.358, 6.154], [6.757, 5.049, 8.347], [0.956, 9.479, 9.784], [6.169, 8.656, 5.65], [4.841, 9.188, 7.832], [4.882, 7.924, 13.629], [5.378, 4.026, 12.625], [3.032, 5.545, 5.225], [8.821, 7.913, 5.526], [7.364, 7.682, 6.194], [7.902, 3.769, 6.378], [8.416, 7.535, 10.419], [3.369, 1.888, 10.51], [0.332, 0.782, 6.269], [10.494, 8.426, 7.559], [4.259, 2.034, 9.142], [10.331, 9.633, 8.648], [9.469, 2.91, 8.374], [9.258, 4.525, 10.483], [4.723, 3.605, 8.974], [5.296, 5.589, 10.508], [5.363, 0.842, 9.37], [10.488, 4.592, 6.67], [1.016, 7.548, 5.26], [10.228, 3.544, 9.644], [3.54, 8.05, 5.888], [9.413, 3.357, 6.814], [4.74, 5.402, 12.033], [9.63, 0.04, 15.122], [0.295, 0.471, 7.872], [0.255, 2.416, 10.708], [10.304, 8.426, 5.928], [3.31, 7.777, 13.86], [1.853, 0.997, 5.833], [2.168, 9.277, 10.812], [10.003, 6.402, 12.182], [3.08, 1.381, 12.024], [0.944, 2.255, 15.611], [0.559, 2.592, 12.298], [9.912, 2.078, 5.946], [6.963, 6.157, 5.89], [6.814, 3.419, 10.562], [0.933, 4.512, 9.144], [3.625, 4.202, 5.991], [1.872, 6.428, 7.391], [5.505, 9.321, 13.08], [7.728, 8.475, 9.271], [3.661, 9.405, 10.168], [5.958, 4.43, 9.601], [10.256, 1.502, 13.216], [3.558, 1.579, 7.76], [3.666, 2.724, 5.302], [4.309, 1.198, 13.043], [5.022, 9.742, 9.326], [5.424, 6.656, 12.799], [4.324, 0.111, 5.686], [2.386, 6.914, 5.907], [5.187, 4.408, 6.359], [7.48, 7.823, 7.793], [9.013, 7.754, 11.926], [4.714, 9.126, 6.231], [2.556, 3.998, 7.215], [1.878, 7.936, 11.606], [9.384, 4.892, 12.04], [6.802, 3.384, 12.2], [2.114, 2.498, 12.682], [6.7, 4.818, 6.736], [1.29, 4.928, 7.627], [9.8, 9.114, 12.202], [8.794, 9.707, 9.124], [6.36, 5.749, 23.71], [1.109, 8.503, 21.95], [1.876, 6.616, 13.106], [1.101, 5.775, 21.758], [8.781, 2.934, 15.638], [1.087, 10.405, 17.745], [6.568, 0.249, 15.274], [4.613, 8.505, 21.938], [4.612, 0.53, 21.753], [6.36, 0.499, 23.706], [0.629, 2.506, 19.203], [2.857, 5.75, 23.704], [9.862, 9.623, 22.247], [8.108, 1.786, 23.343], [8.164, 7.626, 19.201], [8.108, 7.035, 23.34], [1.133, 0.717, 19.625], [3.073, 4.272, 20.176], [9.875, 4.816, 20.046], [4.609, 1.788, 23.337], [4.608, 3.254, 21.948], [2.229, 3.77, 15.896], [4.26, 7.8, 19.014], [9.859, 8.188, 23.775], [5.562, 7.654, 15.117], [4.631, 9.988, 19.295], [6.357, 8.19, 23.762], [4.329, 5.772, 19.599], [4.609, 7.04, 23.332], [0.551, 7.878, 14.376], [6.357, 2.94, 23.771], [6.543, 9.647, 20.08], [1.105, 3.251, 21.947], [9.856, 5.746, 23.71], [8.115, 8.5, 21.95], [0.412, 9.783, 13.763], [9.854, 4.37, 22.24], [9.856, 2.938, 23.768], [6.243, 5.08, 20.012], [0.182, 7.658, 17.775], [8.12, 5.726, 19.602], [2.856, 4.371, 22.24], [3.288, 1.693, 16.456], [2.863, 8.189, 23.761], [4.474, 7.779, 16.873], [9.863, 0.497, 23.719], [1.233, 4.415, 19.222], [2.182, 6.33, 19.218], [2.857, 2.939, 23.767], [2.862, 9.622, 22.236], [8.115, 0.524, 21.762], [4.61, 5.775, 21.755], [9.82, 9.85, 20.044], [1.108, 1.786, 23.339], [2.864, 0.498, 23.704], [5.503, 3.413, 17.697], [3.124, 1.302, 19.339], [3.418, 9.559, 17.421], [0.589, 6.773, 16.086], [6.359, 4.371, 22.242], [8.106, 3.246, 21.947], [1.106, 7.037, 23.339], [8.14, 4.765, 17.838], [4.079, 4.191, 15.323], [8.107, 5.774, 21.758], [1.929, 8.156, 18.559], [0.388, 4.722, 17.088], [2.584, 9.505, 20.046], [1.105, 0.528, 21.758], [9.272, 5.819, 15.409], [6.366, 9.623, 22.236], [7.528, 6.776, 14.823], [7.906, 7.481, 13.049], [2.494, 7.324, 16.686], [5.381, 4.549, 16.412], [2.104, 0.011, 11.963], [7.254, 9.702, 16.565], [5.917, 0.536, 13.595], [4.125, 2.229, 18.066], [2.004, 10.213, 14.912], [9.168, 4.419, 16.534], [6.964, 1.882, 12.8], [5.361, 0.949, 18.242], [5.921, 9.021, 17.486], [7.976, 4.451, 12.716], [1.611, 5.421, 14.806], [8.259, 10.312, 17.855], [0.08, 4.063, 12.756], [8.219, 9.372, 19.376], [9.912, 1.751, 15.037], [4.944, 5.926, 17.504], [3.152, 5.412, 12.197], [6.723, 5.048, 15.454], [2.323, 0.216, 16.524], [8.066, 8.309, 15.884], [2.72, 3.87, 17.771]]}, "structure_after_r2SCAN": {"cell_angstrom": [10.5, 10.5, 29.0], "elements": "O O Si O O O O Si O O O Si O O O Si O Si Si O O O O O O O Si O Si Si O O O Si O O Si O Si O Si O O O O Si O O Si O Si O O O O Si O O Si O O Si Si O O Si Si O Si Si O O O O Hf O O O O O O O O O Hf Hf O Hf Hf O O Hf O Hf O O O Hf O Hf Hf O O O O O O Hf Hf O O O Hf Hf O O Hf O Hf O O Hf O O O Hf O O O O Hf Hf O Hf O O O Hf O O O O Hf Hf O O Ge O Ge Ti Ti O Ge O O O O O O O Ge Ge O O O Ge O O", "tags": "100010011000011001001011001001101010111110011001111100111000010011110011221211122212221211122112112121212221221112121211222212211112221121112121111111111111111111111111", "positions_angstrom": [[6.322, 9.023, 9.894], [10.329, 9.98, 5.45], [3.38, 1.358, 6.154], [6.757, 5.049, 8.347], [0.943, 9.524, 9.78], [6.169, 8.656, 5.65], [4.841, 9.188, 7.832], [4.817, 8.117, 13.56], [5.386, 4.196, 12.647], [3.032, 5.545, 5.225], [8.821, 7.913, 5.526], [7.364, 7.682, 6.194], [7.902, 3.769, 6.378], [8.404, 7.6, 10.412], [3.322, 1.927, 10.483], [0.332, 0.782, 6.269], [10.494, 8.426, 7.559], [4.245, 2.049, 9.144], [10.331, 9.633, 8.648], [9.469, 2.91, 8.374], [9.255, 4.658, 10.438], [4.723, 3.605, 8.974], [5.211, 5.643, 10.477], [5.357, 0.867, 9.373], [10.488, 4.592, 6.67], [1.016, 7.548, 5.26], [10.187, 3.606, 9.64], [3.54, 8.05, 5.888], [9.413, 3.357, 6.814], [4.692, 5.535, 12.03], [9.473, 0.273, 15.111], [0.295, 0.471, 7.872], [0.172, 2.488, 10.719], [10.304, 8.426, 5.928], [3.241, 7.995, 13.802], [1.853, 0.997, 5.833], [2.154, 9.337, 10.805], [9.953, 6.561, 12.181], [3.016, 1.456, 12.007], [0.805, 2.508, 15.591], [0.493, 2.732, 12.293], [9.912, 2.078, 5.946], [6.963, 6.157, 5.89], [6.796, 3.52, 10.576], [0.932, 4.524, 9.138], [3.625, 4.202, 5.991], [1.872, 6.428, 7.391], [5.464, 9.495, 12.984], [7.716, 8.512, 9.256], [3.644, 9.462, 10.152], [5.917, 4.484, 9.603], [10.122, 1.725, 13.224], [3.558, 1.579, 7.76], [3.666, 2.724, 5.302], [4.255, 1.354, 13.017], [5.01, 9.769, 9.322], [5.348, 6.847, 12.721], [4.324, 0.111, 5.686], [2.386, 6.914, 5.907], [5.187, 4.408, 6.359], [7.48, 7.823, 7.793], [8.971, 7.907, 11.92], [4.714, 9.126, 6.231], [2.556, 3.998, 7.215], [1.86, 7.968, 11.529], [9.375, 5.046, 11.998], [6.791, 3.528, 12.211], [2.042, 2.571, 12.647], [6.7, 4.818, 6.736], [1.29, 4.928, 7.627], [9.75, 9.281, 12.153], [8.78, 9.738, 9.076], [6.202, 6.131, 23.649], [0.952, 8.885, 21.889], [1.824, 6.767, 13.11], [0.944, 6.158, 21.697], [8.654, 3.187, 15.645], [0.94, 10.742, 17.687], [6.445, 0.471, 15.225], [4.456, 8.887, 21.877], [4.455, 0.912, 21.692], [6.203, 0.881, 23.645], [0.496, 2.841, 19.149], [2.7, 6.133, 23.643], [9.705, 10.005, 22.186], [7.951, 2.168, 23.282], [8.018, 7.986, 19.152], [7.951, 7.417, 23.279], [0.968, 1.052, 19.574], [2.937, 4.613, 20.12], [9.722, 5.174, 19.986], [4.452, 2.17, 23.276], [4.451, 3.636, 21.886], [2.125, 4.018, 15.886], [4.093, 8.137, 18.93], [9.702, 8.57, 23.714], [5.464, 7.891, 15.058], [4.469, 10.32, 19.234], [6.2, 8.573, 23.701], [4.182, 6.112, 19.551], [4.452, 7.422, 23.27], [0.466, 8.104, 14.341], [6.2, 3.322, 23.71], [6.384, 10.007, 20.017], [0.948, 3.633, 21.886], [9.699, 6.128, 23.649], [7.958, 8.882, 21.888], [0.267, 9.996, 13.776], [9.697, 4.752, 22.179], [9.699, 3.32, 23.706], [6.094, 5.446, 19.951], [0.039, 7.972, 17.721], [7.97, 6.084, 19.553], [2.699, 4.753, 22.179], [3.15, 2.017, 16.422], [2.706, 8.572, 23.7], [4.333, 8.091, 16.8], [9.706, 0.88, 23.658], [1.082, 4.752, 19.199], [2.041, 6.659, 19.164], [2.7, 3.322, 23.706], [2.705, 10.005, 22.175], [7.958, 0.906, 21.701], [4.453, 6.157, 21.693], [9.672, 10.216, 19.984], [0.95, 2.169, 23.278], [2.707, 0.881, 23.643], [5.384, 3.739, 17.696], [2.989, 1.622, 19.293], [3.282, 9.884, 17.339], [0.468, 7.035, 16.079], [6.202, 4.754, 22.18], [7.949, 3.629, 21.886], [0.949, 7.419, 23.278], [7.992, 5.147, 17.769], [3.965, 4.469, 15.295], [7.95, 6.156, 21.697], [1.786, 8.477, 18.509], [0.248, 5.006, 17.084], [2.423, 9.845, 19.978], [0.948, 0.91, 21.697], [9.17, 6.053, 15.352], [6.209, 10.005, 22.175], [7.436, 7.023, 14.819], [7.844, 7.675, 13.029], [2.35, 7.629, 16.636], [5.259, 4.848, 16.388], [2.075, 0.072, 11.944], [7.146, 9.96, 16.54], [5.872, 0.698, 13.54], [3.999, 2.549, 18.049], [1.864, 10.506, 14.861], [9.041, 4.69, 16.518], [6.955, 2.024, 12.785], [5.219, 1.255, 18.157], [5.785, 9.308, 17.42], [7.99, 4.57, 12.69], [1.505, 5.662, 14.811], [8.12, 10.64, 17.808], [0.11, 4.249, 12.687], [8.063, 9.731, 19.347], [9.771, 1.986, 15.048], [4.806, 6.25, 17.435], [3.109, 5.528, 12.244], [6.596, 5.311, 15.403], [2.178, 0.542, 16.474], [7.963, 8.569, 15.86], [2.6, 4.209, 17.733]]}, "run_times": ["melt and quench of 2 cells with the learned potential PET-MAD, 64 runs (168 atoms): 2,478 to 6,967 s each on 4 vCPUs (AMD EPYC, Intel Xeon).", "r²SCAN relaxation, 127 runs (168 atoms): 91 to 1,007 s each on 16 vCPUs (AMD EPYC, Intel Xeon).", "HSE06 single point, 4 runs (168 atoms): 656 to 1,028 s each on 16 vCPUs (AMD EPYC, Intel Xeon)."]}